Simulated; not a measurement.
{"formula": "ScHfMo4", "space_group": "F-43m", "property": "optical response and colour of a metal", "method": {"name": "r²SCAN", "program": "dft", "known_error": "In our tests on 21 metals, its reflectance near 633 nm missed the measured one by 4 percentage points in the median, but by 19 to 28 in copper, TiN and AuAl₂, and in an earlier test by 38 in VN."}, "notes": ["The spectrum is that of independent particles, without local fields or spin–orbit coupling. The free electrons' damping isn't calculated, but taken as 0.1 eV. The transitions between bands are smeared by 0.1 eV, and their lifetimes, which would smooth peaks and dips, are left out.", "A reflectance is a flat surface's at normal incidence, and the colour is that of its mirror reflection in daylight. They and ε are means over polarisations. The film is free-standing and has that mean ε, and the sunlight is AM1.5G. The sphere is far smaller than the wavelength, and a value for a range is a mean over photon energy.", "The lowest plasmon is taken as the first energy at which ε₁ rises through zero with an ε₂ under 2, or under 5 if that zero is sharp. The strongest peak of energy loss can lie far higher. Over 8 eV ε₁ often grazes zero, so the plasmon can be many eV wide, and another zero could have counted. Its energy hasn't been tested against measurement."], "values": {"unscreened_plasma_energy_of_free_electrons_eV": 5.07, "lowest_plasmon_eV": 10.72, "interband_onset_eV": null, "reflectance_percent": {"450 nm": 62, "550 nm": 68, "633 nm": 65, "650 nm": 65}, "permittivity_at_633_nm": {"ε1": -2.8, "ε2": 39}, "interband_ε2": {"0.5 eV": 62, "0.75 eV": 53, "1 eV": 48, "1.25 eV": 41, "1.5 eV": 43, "2 eV": 38, "3 eV": 21, "5 eV": 11}, "plasmonic_quality_−ε1/ε2_at_633_nm": 0.07, "colour_CIELAB": {"L*": 85, "a*": -3, "b*": 3, "C*": 5}, "sunlight_absorbed_by_an_opaque_piece_percent": 34, "daylight_through_a_10_nm_film_percent": 11, "absorption_of_a_small_sphere_in_water_um2_per_um3": {"400 to 700 nm": 9.6, "700 to 1350 nm": 3.2}, "mean_interband_ε2_from_800_to_2500_nm": 48}, "structure": {"cell": {"a": 7.556}, "sites": [["Sc", "4a", 0, 0, 0], ["Hf", "4c", 0.25, 0.25, 0.25], ["Mo", "16e", 0.6252, 0.6252, 0.6252]], "relaxed_in": "r²SCAN", "starting_structure": "a calculated one from the Alexandria database"}, "ground_state": {"method": "r²SCAN", "program": "dft", "energy_above_hull_meV_per_atom": 11, "magnetic_order": "none"}, "notes_on_the_results": {"notes": ["The mean ε₁ first rises through zero at 1.13 eV, but with an ε₂ of 44 that is too damped to count as a plasmon. The lowest zero that is sharp, or has little loss, is the plasmon at 10.72 eV.", "Up to 8 eV, the mean ε₂ of the transitions between bands has a local peak of 13 at 5.3 eV. It is already over 1 at 0.3 eV, the lowest energy that is looked at, so no onset is given. A clear window, in which it stays under 1 just above the plasmon, is looked for only where the plasmon lies under 5 eV.", "The absorption of a small sphere of it in water has no strong, clear peak between 0.5 and 5 eV, but rises to 46 μm² per μm³ by 5 eV. The sphere's plasmon needs ε₁ near −3.5 and a small ε₂."]}, "run_times": {"this_property": ["r²SCAN single point with independent-particle optics (6 atoms, 8×8×8 k-mesh, 112 bands, k·p interpolation between the k-points): 48 s on 4 vCPUs (AMD EPYC)."]}}